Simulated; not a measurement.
{"formula": "ZrTi2AgN", "space_group": "P4/mmm", "property": "orbital make-up of the electronic states", "method": {"name": "r²SCAN, with Löwdin's projections of the states", "program": "our DFT code", "known_error": "In our tests on 61 crystals, our DFT code and VASP agreed within 0.05 eV on a centre and 1 point on a share nine times in ten, but another choice of orbitals often changes a share by 10 to 60% of itself, and typically moves a centre by 0.1 eV, or by 0.3 for an early metal's d and 0.7 for a metal's p."}, "notes": ["Our DFT code projects the states on free atoms' orbitals, made orthogonal by Löwdin's method, and our own script averages over energy, so counts and shares are approximate.", "A shell's centre is the mean energy of the middle 80% of its filled states, over all its element's atoms, and its marks are the means around their 10% and 90% points. Its count includes its share of the bonds, so a formally empty shell has one too.", "What a shell has below the lowest energy that is counted, as in the 2s bands of N, O and F, is left out, so its count can be short.", "Energies are from the Fermi level, and states are counted down to −12 eV. A shell may have gaps between its marks, so its centre is a mean and needn't be a level. Weight in a distant band can pull a mark far out, and the centre too.", "Densities of states are of both spins, and are converged to about 5%, except beside narrow peaks and in dips. Those at the Fermi level are averaged over about 0.1 eV, so beside a steep edge they take in its tail.", "The rest of the states lies in shells that aren't named, such as most elements' outer s, or in no orbital, as between the atoms. Most metals' empty p shells aren't projected on, so their neighbours' counts and shares take in part of that weight.", "The remaining notes are on the crystal's structure and ground state.", "r²SCAN can give a metal moments that are too large, or that the real one lacks, and can choose the wrong order."], "values": {"filled_shells": {"Zr 4d": {"electrons_per_atom": 3.0, "centre_eV": -2.21, "lower_mark_eV": -5.7, "upper_mark_eV": -0.4}, "Ti 3d": {"electrons_per_atom": 2.8, "centre_eV": -1.7, "lower_mark_eV": -5.4, "upper_mark_eV": -0.3}, "Ag 4d": {"electrons_per_atom": 9.7, "centre_eV": -5.15, "lower_mark_eV": -5.5, "upper_mark_eV": -4.6}, "N 2p": {"electrons_per_atom": 4.2, "centre_eV": -5.18, "lower_mark_eV": -6.4, "upper_mark_eV": -3.9}}, "states_at_the_fermi_level_per_eV_per_atom": 0.43, "mean_states_per_eV_per_atom_in_ranges_from_the_fermi_level": {"−1.5 to 0 eV": 0.84, "−0.3 to 0 eV": 0.67, "0 to 0.3 eV": 0.45, "0 to 1.5 eV": 0.79}, "shares_at_the_fermi_level_percent": {"Ti 3d": 65, "Zr 4d": 22, "Ag 4d": 2, "N 2p": 1, "the rest": 9}, "states_at_the_fermi_level_per_eV_per_atom_of_its_element": {"Zr 4d": 0.46, "Ti 3d": 0.7, "Ag 4d": 0.052, "N 2p": 0.028}}, "structure": {"cell": {"a": 4.144, "c": 4.483}, "sites": [["Zr", "1a", 0, 0, 0], ["Ti", "2e", 0, 0.5, 0.5], ["Ag", "1c", 0.5, 0.5, 0], ["N", "1b", 0, 0, 0.5]], "relaxed_in": "r²SCAN", "starting_structure": "a calculated one from the Alexandria database"}, "ground_state": {"method": "r²SCAN", "program": "our DFT code", "energy_above_hull_meV_per_atom": 75, "magnetic_order": "antiferromagnetic"}, "notes_on_the_results": {"notes": ["Within 1.5 eV of the Fermi level the density of states, per eV and atom and averaged over about 0.1 eV, is highest (1.37) at +0.80 eV. Within 1.5 eV of the Fermi level it is lowest (0.43) at the Fermi level."]}, "run_times": {"this_property": ["Our DFT code, r²SCAN single point with density of states (10 atoms, 324 k-points, 2,048-point k-mesh for the density of states, spin-polarised): 15 s on 16 vCPUs (AMD EPYC)."]}}